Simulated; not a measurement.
{"formula": "Rb2GeCl6", "space_group": "Fm-3m", "property": "relaxed structure and formation energy", "method": {"name": "r²SCAN+rVV10", "program": "dft"}, "notes": ["A learned potential took the relaxation's first steps, and DFT finished it. No distortion of lower symmetry was looked for, except any that an order of spins or orbitals brings, so the crystal may be unstable against one.", "The hull is built from a list of measured and predicted phases of these elements, in the same method. Most of those were relaxed by a learned potential and then loosely by DFT, which in a few left the potential's cell as it was.", "The formation energy is relative to bcc Rb, diamond Ge and Cl₂ molecules.", "Our list of phases has no other structure of this formula, so none was compared.", "The gap of a halide in r²SCAN+rVV10 is typically 25 to 35% too narrow, by our tests."], "values": {"formation_energy_eV_per_atom": -1.708, "energy_above_hull_meV_per_atom": 0, "cohesive_energy_eV_per_atom": 3.22, "band_gap_eV": 2.33, "gap_is_direct": true, "least_direct_gap_eV": 2.33, "density_g_per_cm3": 3.2, "volume_Å3_per_atom": 26.31, "magnetic_order": "none", "dimensions_of_bonding": 3, "is_polar": false, "nearest_neighbours_Å": {"Ge–Cl": 2.31, "Rb–Cl": 3.48}, "neighbours": {"Rb": "12 Cl at 3.48 Å [RbCl₁₂ cuboctahedron]", "Ge": "6 Cl at 2.31 Å [GeCl₆ octahedron]", "Cl": "1 Ge at 2.31 Å and 4 Rb at 3.48 Å"}, "lowest_mixture_of_other_formulas": [{"formula": "GeCl4", "space_group": "P2_1/c", "share_of_atoms": 0.556, "formation_energy_eV_per_atom": -1.155, "structure_is_from": "the Materials Project"}, {"formula": "RbCl", "space_group": "Pm-3m", "share_of_atoms": 0.444, "formation_energy_eV_per_atom": -2.282, "structure_is_from": "the Materials Project"}], "energy_above_that_mixture_meV_per_atom": -52}, "structure": {"cell": {"a": 9.821}, "sites": [["Rb", "8c", 0.25, 0.25, 0.25], ["Ge", "4a", 0, 0, 0], ["Cl", "24e", 0.235, 0, 0]], "relaxed_in": "r²SCAN+rVV10", "before_relaxation": {"source": "a calculated one, made by putting other elements into a structure from the Materials Project or the Crystallography Open Database and relaxing it with the learned potential PET-OMat", "space_group": "Fm-3m", "cell": {"a": 10.241}, "sites": [["Rb", "8c", 0.25, 0.25, 0.25], ["Ge", "4a", 0, 0, 0], ["Cl", "24e", 0.228, 0, 0]]}}, "notes_on_the_results": {"notes": ["The RbCl in the mixture lies 5 meV per atom below its usual form, which is in space group Fm-3m (COD 9009736).", "The relaxed crystal is itself among the listed phases, one built by analogy with a form of Rb₂SnCl₆.", "No moments survive from a start with parallel spins.", "The band gap is direct, at Γ."], "on_the_method": {"known_error": "On compounds with a large volume per atom in our tests, it missed measured formation enthalpies by 0.06 eV per atom and volumes by 1.7% on average. Its competing phases and elements may have used any of our builds. Put on one zero, their energies agreed within 0.13 meV per atom in nine of ten, but about one magnetic run in fifty ended in another state."}}, "run_times": {"relaxation_and_ground_state": ["The learned potential PET-MAD, first guess at the structure, which DFT may not use (9 atoms): 18 s on 4 vCPUs (AMD EPYC).", "r²SCAN+rVV10 single point, 2 runs (9 atoms): 4 s (6×6×6 k-mesh) and 6 s (4×4×4 k-mesh, spin-polarised) on 4 vCPUs (AMD EPYC).", "r²SCAN+rVV10 relaxation (9 atoms, 4×4×4 k-mesh, 5 steps): 6 s on 4 vCPUs (AMD EPYC).", "r²SCAN+rVV10 single point with band energies, 2 runs (9 atoms, 4×4×4 k-mesh): 5 s (bands at 2 k-points) and 7 s (bands at 20 k-points) on 4 vCPUs (AMD EPYC).", "Together these used 3.1 vCPU-minutes."]}}